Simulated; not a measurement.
{"formula": "Ba3YInS6", "space_group": "R-3c", "property": "lattice thermal conductivity", "of": {"temperature_K": 600}, "method": {"name": "the phonons' Boltzmann equation with three-phonon, four-phonon and isotope scattering, and wave-like tunnelling between branches, on forces from r²SCAN+rVV10", "program": "The DFT code, phono3py 4.13 and FourPhonon 1.3, with our own scripts for the force constants", "known_error": "In our test of r²SCAN near 300 K on 7 crystals with such strongly damped phonons, it was typically a factor of 1.4 from the measured value, and mostly too low."}, "notes": ["The crystal is taken as perfectly ordered, and any mixing of its elements on one kind of site, as in a solid solution, would usually lower the conductivity, and greatly if their masses differ widely.", "The conductivity is a mean over directions, for the perfect lattice as it is at 0 K, whether or not that survives to this temperature.", "The force constants were fitted to the forces in 64 randomly displaced supercells, with Born charges found by perturbation theory with r²SCAN.", "The strongest bonds set the cubic forces' share, which says little of a loosely held atom.", "The carriers' medians are weighted by the heat that each mode carries, and that of the free path needn't be the product of the other two. These medians follow whichever modes still carry the heat, so more scattering can raise them.", "Branches are counted from the lowest at each wavevector.", "The phonons' mesh has 375 wavevectors, and a listed mode's share of the heat is that of all its equivalent wavevectors together. The modes nearest Γ also stand for the longer waves that the mesh misses, so their shares, and those of the lowest frequencies, depend on the mesh.", "Tunnelling between branches is in the conductivity, and is left out of the shares of the heat and of the medians.", "Wavevectors q are in the reciprocal axes of the conventional cell.", "The remaining notes are on the crystal's structure and ground state.", "The gap in r²SCAN+rVV10 is typically 20 to 30% too narrow, by our tests."], "caution": "Some of these results are doubtful; see the notes after them.", "structure": {"cell": {"a": 12.099, "c": 13.781}, "sites": [["Ba", "18e", 0.3812, 0, 0.25], ["Y", "6a", 0, 0, 0.25], ["In", "6b", 0, 0, 0], ["S", "36f", 0.0277, 0.1836, 0.3826]], "relaxed_in": "r²SCAN+rVV10", "starting_structure": "a guess, made by putting other elements into another crystal's structure, and relaxing or resizing it with learned potentials"}, "values": {"conductivity_W_per_m_K": 1.1, "conductivity_by_axis_W_per_m_K": {"a": 0.96, "b": 0.96, "c": 1.4}, "isotopically_pure_conductivity_W_per_m_K": 1.1, "conductivity_in_100_nm_grains_W_per_m_K": 0.92, "conductivity_by_axis_within_one_100_nm_grain_W_per_m_K": {"a": 0.8, "b": 0.8, "c": 1.2}, "frequency_below_which_heat_is_carried_in_100_nm_grains_cm-1": {"50%": 46, "90%": 165}, "percent_of_heat_by_the_lowest_three_branches_in_100_nm_grains": 67, "lattice_thermal_diffusivity_mm2_per_s": 0.71, "isochoric_heat_capacity_MJ_per_m3_K": 1.54, "heat_carriers": {"median_free_path_nm": 16, "median_speed_km_per_s": 2.4, "median_lifetime_ps": 5.5, "percent_of_heat_capacity_that_carries_half_the_heat": 0.54}, "frequency_below_which_heat_is_carried_cm-1": {"50%": 36, "90%": 151}, "percent_of_heat_by_frequency_cm-1": {"0 to 25": 26, "25 to 50": 38, "50 to 75": 16, "75 to 100": 6, "100 to 125": 3, "125 to 150": 1, "150 to 175": 3, "175 to 200": 1, "200 to 225": 2, "over 225": 3}, "percent_of_heat_by_branch": {"1": 21, "2": 26, "3": 28, "4": 2, "5": 1, "6": 0, "7 to 66": 23}, "modes_that_carry_the_most_heat": [{"branch": 3, "at": "q = (1/5, 0, 0)", "equivalent_wavevectors": 6, "frequency_cm-1": 29, "speed_km_per_s": 4.4, "lifetime_ps": 13, "percent_of_heat": 6.8}, {"branch": 3, "at": "q = (0, 0, 1/5)", "equivalent_wavevectors": 2, "frequency_cm-1": 24, "speed_km_per_s": 4.9, "lifetime_ps": 25, "percent_of_heat": 4.2}, {"branch": 2, "at": "q = (1/5, 0, 0)", "equivalent_wavevectors": 6, "frequency_cm-1": 16, "speed_km_per_s": 2.5, "lifetime_ps": 24, "percent_of_heat": 4.0}, {"branch": 3, "at": "q = (1/5, 0, 1/5)", "equivalent_wavevectors": 6, "frequency_cm-1": 36, "speed_km_per_s": 4.2, "lifetime_ps": 9.4, "percent_of_heat": 3.6}, {"branch": 1, "at": "q = (1/5, 0, 0)", "equivalent_wavevectors": 6, "frequency_cm-1": 16, "speed_km_per_s": 2.4, "lifetime_ps": 23, "percent_of_heat": 3.6}, {"branch": 2, "at": "q = (1/5, 0, 1/5)", "equivalent_wavevectors": 6, "frequency_cm-1": 22, "speed_km_per_s": 2.7, "lifetime_ps": 19, "percent_of_heat": 3.0}, {"branch": 2, "at": "q = (0, 1/5, 1/5)", "equivalent_wavevectors": 6, "frequency_cm-1": 23, "speed_km_per_s": 2.7, "lifetime_ps": 19, "percent_of_heat": 3.0}, {"branch": 3, "at": "q = (0, 1/5, 1/5)", "equivalent_wavevectors": 6, "frequency_cm-1": 35, "speed_km_per_s": 4.1, "lifetime_ps": 8.0, "percent_of_heat": 3.0}], "heat_capacity_weighted_anharmonic_linewidth_percent_of_frequency": 5.8, "cubic_forces_at_classical_thermal_displacements_percent_of_harmonic": 25, "four_phonon_percent_of_heat_carrying_phonons_scattering": 8, "tunnelling_percent_of_conductivity": 25}, "ground_state": {"method": "r²SCAN+rVV10", "program": "dft", "energy_above_hull_meV_per_atom": 0, "magnetic_order": "none"}, "notes_on_the_results": {"notes": ["The conductivity would be 7% higher without four-phonon scattering, and unchanged in the relaxation-time approximation.", "Our own correction for the longest sound waves, which phono3py's mesh samples poorly, gives 12% of the conductivity.", "The grains' walls are taken to scatter every phonon. The conductivity in grains includes 0.27 W/(m K) of tunnelling, which was calculated again with the walls' scattering added to the modes' widths. The values by axis within one grain include tunnelling.", "Tunnelling isn't calculated again for the mean values without four-phonon scattering and with one isotope of each element, but is held at 0.27 W/(m K).", "By the fitted force constants, the lowest optical mode at Γ is 68 cm⁻¹, with 60% of its kinetic energy on Ba, 24% on Y and 16% on S; and the lowest mode of the waves that double the cell, at q = (1/2, 0, 1/2), is 44 cm⁻¹, moving the atoms mostly perpendicular to c, with 58% of its kinetic energy on Ba, 20% on S, 11% on In and 10% on Y. A mode can be low because its atoms are heavy, so these shares needn't show which atom is held most loosely.", "At 600 K its phonons are strongly damped. Heat then also shifts their frequencies, which is left out, and can change the value by a third or more.", "A separate calculation of its harmonic spectrum, by frozen waves, found no imaginary mode at its own wavevectors."]}, "run_times": {"this_property": ["Drawing of randomly displaced supercells: 2 s on 4 vCPUs (AMD EPYC).", "r²SCAN+rVV10 single point, 68 runs: from 10 s (66 atoms, 4 k-points) to 52 s (110 atoms, 2×2×2 k-mesh) on 16 vCPUs (AMD EPYC), summing to 23 min.", "r²SCAN DFPT permittivity and Born charges with their ground state (22 atoms, 3×3×3 k-mesh, further k-points of its own for the field's response): 26 s on 16 vCPUs (AMD EPYC).", "phono3py and FourPhonon, phonon Boltzmann transport with three-phonon scattering and randomly sampled four-phonon processes, after a fit of force constants to given forces (22 atoms, 375 three-phonon q-points): 5.8 min on 16 vCPUs (Intel Xeon).", "Together these used 7.9 vCPU-hours."]}}